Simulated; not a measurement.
{"formula": "BaFe2H6", "space_group": "P6/mmm", "property": "band gap", "method": {"name": "HSE06, without phonons or spin–orbit coupling", "program": "dft", "known_error": "In our tests HSE06 closed several narrow gaps, of up to 0.3 eV, and an optical one of 0.75 eV. A zero can also be false where the real crystal has a lower symmetry."}, "notes": ["The run keeps the crystal's symmetry, so it could miss a gap that needs orbitals or charges to order.", "The remaining notes are on the crystal's structure and ground state.", "r²SCAN can give a metal moments that are too large, or that the real one lacks, and can choose the wrong order.", "r²SCAN puts the magnetic metals Cr, Fe and Co too low in energy beside many of their compounds, so this crystal's energy above the hull may be too high."], "caution": "The crystal's structure or ground state is in some doubt; see the notes after the results.", "values": {"band_gap_eV": 0.0}, "structure": {"cell": {"a": 4.556, "c": 5.16}, "sites": [["Ba", "1a", 0, 0, 0], ["Fe", "2d", "1/3", "2/3", 0.5], ["H", "6i", 0.5, 0, 0.2905]], "relaxed_in": "r²SCAN", "starting_structure": "a calculated one, made by putting other elements into a structure from the Materials Project or the Crystallography Open Database and relaxing it with the learned potential PET-OMat"}, "ground_state": {"method": "r²SCAN", "program": "dft", "energy_above_hull_meV_per_atom": 10, "band_gap_eV": 0.0, "magnetic_order": "antiferromagnetic", "kind_of_order_is_decided_in_this_method": false}, "notes_on_the_results": {"notes": ["The bands touch, cross or nearly do, so any gap is under 0.05 eV.", "The band edges aren't followed once the gap has closed, so how far the bands overlap or have crossed is unknown.", "The remaining notes are on the crystal's structure and ground state.", "The magnetic order is undecided, since the lowest states are too close to rank with confidence.", "The ground state's bands, in r²SCAN, touch or overlap only slightly, and that functional can close a real gap."]}, "run_times": {"this_property": ["HSE06 single point with band energies, 3 runs (18 atoms, 108 k-points, spin-polarised): from 39 s (bands at 7 k-points) to 46 s (bands at 11 k-points) on 16 vCPUs (AMD EPYC), summing to 2.1 min.", "PBEsol+U single point, 4 runs (18 atoms, 32 k-points, spin-polarised): 8 to 12 s each on 4 vCPUs, summing to 38 s.", "PBEsol+U search for the lowest filling of the orbitals (18 atoms, 32 k-points, spin-polarised, light settings): 2.9 min on 4 vCPUs (Intel Xeon 6975P-C).", "HSE06 single point with band energies (18 atoms, 108 k-points, bands at 11 k-points, spin-polarised): 12 min on 16 vCPUs (AMD EPYC).", "Together these used 4.1 vCPU-hours."]}}